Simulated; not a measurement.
{"series": "Ions by the loss of X from ZnX, in the gas", "what_changes": "the ligand X", "about": "These values are gathered from the members' own records, and the series may have further members that aren't given here. A pair of members is compared in the methods that have both. The methods disagree on it if two put it in opposite orders, each by more than any stated margin, and it's otherwise too close to tell if one is within that margin. Signs are counted likewise. A percentage is null where the mean size is within the margin. Agreement between methods doesn't show that they're right.", "quantities": [{"quantity": "the threshold at 0 K of dissociative attachment, with the electron on what is lost, in eV", "methods_and_checks": ["A threshold is the least energy that an electron has to bring for the parts at rest, with no barrier or resonance calculated, and a negative one means that the step gives out energy. Single points in PySCF, in a triple-zeta basis with diffuse functions (quadruple zeta for CCSD(T)), on ωB97X-D3(BJ) structures, with a shared spin–orbit shift and, unless the value is vertical, zero-point energy. A member may never have been made. Each ion has the lowest form that any start reached. Other isomers weren't searched for, and may lie lower. Thresholds of attachment aren't checked against measurements."], "members": [{"member": "e⁻ + ZnCp → Zn + Cp⁻ (X = Cp)", "ωB97M-V": -1.13, "PBE0-D3(BJ)": -1.02, "r²SCAN-D4": -0.92, "B2GP-PLYP-D3(BJ)": -1.1, "CCSD(T)": -0.87}, {"member": "e⁻ + Zn(MeCp) → Zn + MeCp⁻ (X = MeCp, methylcyclopentadienyl)", "ωB97M-V": -1.07, "PBE0-D3(BJ)": -0.96, "r²SCAN-D4": -0.86, "B2GP-PLYP-D3(BJ)": -1.03, "CCSD(T)": -0.79}, {"member": "e⁻ + Zn(EtCp) → Zn + EtCp⁻ (X = EtCp, ethylcyclopentadienyl)", "ωB97M-V": -1.11, "PBE0-D3(BJ)": -1.01, "r²SCAN-D4": -0.92, "B2GP-PLYP-D3(BJ)": -1.08}, {"member": "e⁻ + Zn(allyl) → Zn + allyl⁻ (X = allyl, allyl)", "ωB97M-V": -0.46, "PBE0-D3(BJ)": -0.3, "r²SCAN-D4": -0.23, "B2GP-PLYP-D3(BJ)": -0.37, "CCSD(T)": -0.33}, {"member": "e⁻ + ZnH → Zn + H⁻ (X = H)", "ωB97M-V": 0.14, "PBE0-D3(BJ)": 0.33, "r²SCAN-D4": 0.41, "B2GP-PLYP-D3(BJ)": 0.31, "CCSD(T)": 0.12}, {"member": "e⁻ + ZnMe → Zn + CH3⁻ (X = Me)", "ωB97M-V": 0.59, "PBE0-D3(BJ)": 0.77, "r²SCAN-D4": 0.83, "B2GP-PLYP-D3(BJ)": 0.66, "CCSD(T)": 0.61}, {"member": "e⁻ + ZnEt → Zn + C2H5⁻ (X = Et)", "ωB97M-V": 0.66, "PBE0-D3(BJ)": 0.86, "r²SCAN-D4": 0.92, "B2GP-PLYP-D3(BJ)": 0.76, "CCSD(T)": 0.73}, {"member": "e⁻ + Zn(nPr) → Zn + nPr⁻ (X = nPr, propyl)", "ωB97M-V": 0.53, "PBE0-D3(BJ)": 0.69, "r²SCAN-D4": 0.73, "B2GP-PLYP-D3(BJ)": 0.61, "CCSD(T)": 0.6}, {"member": "e⁻ + Zn(iPr) → Zn + iPr⁻ (X = iPr, isopropyl)", "ωB97M-V": 0.55, "PBE0-D3(BJ)": 0.72, "r²SCAN-D4": 0.76, "B2GP-PLYP-D3(BJ)": 0.65, "CCSD(T)": 0.65}, {"member": "e⁻ + Zn(nBu) → Zn + nBu⁻ (X = nBu, butyl)", "ωB97M-V": 0.47, "PBE0-D3(BJ)": 0.66, "r²SCAN-D4": 0.69, "B2GP-PLYP-D3(BJ)": 0.57, "CCSD(T)": 0.57}, {"member": "e⁻ + Zn(iBu) → Zn + iBu⁻ (X = iBu, isobutyl)", "ωB97M-V": 0.45, "PBE0-D3(BJ)": 0.63, "r²SCAN-D4": 0.67, "B2GP-PLYP-D3(BJ)": 0.54, "CCSD(T)": 0.55}, {"member": "e⁻ + Zn(tBu) → Zn + tBu⁻ (X = tBu, tert-butyl)", "ωB97M-V": 0.34, "PBE0-D3(BJ)": 0.47, "r²SCAN-D4": 0.5, "B2GP-PLYP-D3(BJ)": 0.41, "CCSD(T)": 0.45}, {"member": "e⁻ + Zn(CF3) → Zn + CF3⁻ (X = CF3, trifluoromethyl)", "ωB97M-V": -1.1, "PBE0-D3(BJ)": -0.82, "r²SCAN-D4": -0.75, "B2GP-PLYP-D3(BJ)": -1.0, "CCSD(T)": -1.01}, {"member": "e⁻ + ZnPh → Zn + Ph⁻ (X = Ph)", "ωB97M-V": -0.09, "PBE0-D3(BJ)": 0.14, "r²SCAN-D4": 0.21, "B2GP-PLYP-D3(BJ)": 0.06, "CCSD(T)": 0.08}, {"member": "e⁻ + Zn(SiH3) → Zn + SiH3⁻ (X = SiH3, silyl)", "ωB97M-V": -0.82, "PBE0-D3(BJ)": -0.64, "r²SCAN-D4": -0.58, "B2GP-PLYP-D3(BJ)": -0.65, "CCSD(T)": -0.81}, {"member": "e⁻ + Zn(SiMe3) → Zn + SiMe3⁻ (X = SiMe3, trimethylsilyl)", "ωB97M-V": -0.32, "PBE0-D3(BJ)": -0.08, "r²SCAN-D4": -0.03, "B2GP-PLYP-D3(BJ)": -0.18, "CCSD(T)": -0.28}, {"member": "e⁻ + ZnF → Zn + F⁻ (X = F)", "ωB97M-V": -0.45, "PBE0-D3(BJ)": -0.32, "r²SCAN-D4": -0.17, "B2GP-PLYP-D3(BJ)": -0.43, "CCSD(T)": -0.4}, {"member": "e⁻ + ZnCl → Zn + Cl⁻ (X = Cl)", "ωB97M-V": -1.47, "PBE0-D3(BJ)": -1.3, "r²SCAN-D4": -1.22, "B2GP-PLYP-D3(BJ)": -1.41, "CCSD(T)": -1.42}, {"member": "e⁻ + ZnBr → Zn + Br⁻ (X = Br)", "ωB97M-V": -1.68, "PBE0-D3(BJ)": -1.51, "r²SCAN-D4": -1.44, "B2GP-PLYP-D3(BJ)": -1.61, "CCSD(T)": -1.65}, {"member": "e⁻ + ZnI → Zn + I⁻ (X = I)", "ωB97M-V": -1.94, "PBE0-D3(BJ)": -1.76, "r²SCAN-D4": -1.71, "B2GP-PLYP-D3(BJ)": -1.83, "CCSD(T)": -1.92}, {"member": "e⁻ + Zn(NCO) → Zn + NCO⁻ (X = NCO, isocyanato)", "ωB97M-V": -1.6, "PBE0-D3(BJ)": -1.42, "r²SCAN-D4": -1.31, "B2GP-PLYP-D3(BJ)": -1.52, "CCSD(T)": -1.56}, {"member": "e⁻ + Zn(NH2) → Zn + NH2⁻ (X = NH2, amido)", "ωB97M-V": 0.34, "PBE0-D3(BJ)": 0.51, "r²SCAN-D4": 0.6, "B2GP-PLYP-D3(BJ)": 0.39, "CCSD(T)": 0.33}, {"member": "e⁻ + Zn(NHMe) → Zn + NHMe⁻ (X = NHMe, methylamido)", "ωB97M-V": 0.22, "PBE0-D3(BJ)": 0.38, "r²SCAN-D4": 0.47, "B2GP-PLYP-D3(BJ)": 0.32, "CCSD(T)": 0.3}, {"member": "e⁻ + Zn(NHtBu) → Zn + NHtBu⁻ (X = NHtBu, tert-butylamido)", "ωB97M-V": 0.0, "PBE0-D3(BJ)": 0.16, "r²SCAN-D4": 0.23, "B2GP-PLYP-D3(BJ)": 0.09, "CCSD(T)": 0.13}, {"member": "e⁻ + Zn(NMe2) → Zn + NMe2⁻ (X = NMe2, dimethylamido)", "ωB97M-V": -0.14, "PBE0-D3(BJ)": -0.03, "r²SCAN-D4": 0.03, "B2GP-PLYP-D3(BJ)": -0.03, "CCSD(T)": 0.01}, {"member": "e⁻ + Zn(NEtMe) → Zn + NEtMe⁻ (X = NEtMe, ethylmethylamido)", "ωB97M-V": -0.22, "PBE0-D3(BJ)": -0.11, "r²SCAN-D4": -0.04, "B2GP-PLYP-D3(BJ)": -0.13, "CCSD(T)": -0.05}, {"member": "e⁻ + Zn(NEt2) → Zn + NEt2⁻ (X = NEt2, diethylamido)", "ωB97M-V": -0.27, "PBE0-D3(BJ)": -0.16, "r²SCAN-D4": -0.09, "B2GP-PLYP-D3(BJ)": -0.17, "CCSD(T)": -0.09}, {"member": "e⁻ + Zn(NiPr2) → Zn + NiPr2⁻ (X = NiPr2, diisopropylamido)", "ωB97M-V": -0.29, "PBE0-D3(BJ)": -0.17, "r²SCAN-D4": -0.1, "B2GP-PLYP-D3(BJ)": -0.18}, {"member": "e⁻ + Zn(OH) → Zn + OH⁻ (X = OH, hydroxo)", "ωB97M-V": 0.04, "PBE0-D3(BJ)": 0.19, "r²SCAN-D4": 0.32, "B2GP-PLYP-D3(BJ)": 0.06, "CCSD(T)": 0.06}, {"member": "e⁻ + Zn(OMe) → Zn + OCH3⁻ (X = OMe, methoxo)", "ωB97M-V": -0.4, "PBE0-D3(BJ)": -0.29, "r²SCAN-D4": -0.17, "B2GP-PLYP-D3(BJ)": -0.31, "CCSD(T)": -0.29}, {"member": "e⁻ + Zn(OEt) → Zn + OEt⁻ (X = OEt, ethoxo)", "ωB97M-V": -0.48, "PBE0-D3(BJ)": -0.38, "r²SCAN-D4": -0.27, "B2GP-PLYP-D3(BJ)": -0.4, "CCSD(T)": -0.36}, {"member": "e⁻ + Zn(OiPr) → Zn + OiPr⁻ (X = OiPr, isopropoxo)", "ωB97M-V": -0.53, "PBE0-D3(BJ)": -0.42, "r²SCAN-D4": -0.31, "B2GP-PLYP-D3(BJ)": -0.44, "CCSD(T)": -0.39}, {"member": "e⁻ + Zn(OtBu) → Zn + OtBu⁻ (X = OtBu, tert-butoxo)", "ωB97M-V": -0.56, "PBE0-D3(BJ)": -0.44, "r²SCAN-D4": -0.33, "B2GP-PLYP-D3(BJ)": -0.46, "CCSD(T)": -0.4}, {"member": "e⁻ + Zn(OSiH3) → Zn + SiH3O⁻ (X = OSiH3, siloxo)", "ωB97M-V": -1.17, "PBE0-D3(BJ)": -1.06, "r²SCAN-D4": -0.98, "B2GP-PLYP-D3(BJ)": -1.05, "CCSD(T)": -1.06}, {"member": "e⁻ + Zn(OSiMe3) → Zn + OSiMe3⁻ (X = OSiMe3, trimethylsiloxo)", "ωB97M-V": -0.96, "PBE0-D3(BJ)": -0.8, "r²SCAN-D4": -0.71, "B2GP-PLYP-D3(BJ)": -0.85, "CCSD(T)": -0.83}, {"member": "e⁻ + Zn(SH) → Zn + SH⁻ (X = SH, sulfanyl)", "ωB97M-V": -1.06, "PBE0-D3(BJ)": -0.87, "r²SCAN-D4": -0.79, "B2GP-PLYP-D3(BJ)": -0.98, "CCSD(T)": -1.04}, {"member": "e⁻ + Zn(SMe) → Zn + SMe⁻ (X = SMe, methanethiolato)", "ωB97M-V": -0.89, "PBE0-D3(BJ)": -0.68, "r²SCAN-D4": -0.59, "B2GP-PLYP-D3(BJ)": -0.79, "CCSD(T)": -0.85}, {"member": "e⁻ + Zn(O2CH) → Zn + O2CH⁻ (X = O2CH, formato)", "ωB97M-V": -1.33, "PBE0-D3(BJ)": -1.25, "r²SCAN-D4": -1.1, "B2GP-PLYP-D3(BJ)": -1.31, "CCSD(T)": -1.21}, {"member": "e⁻ + Zn(OAc) → Zn + OAc⁻ (X = OAc, acetato)", "ωB97M-V": -1.14, "PBE0-D3(BJ)": -1.05, "r²SCAN-D4": -0.9, "B2GP-PLYP-D3(BJ)": -1.11, "CCSD(T)": -1.01}, {"member": "e⁻ + Zn(acac) → Zn + acac⁻ (X = acac, acetylacetonato)", "ωB97M-V": -1.08, "PBE0-D3(BJ)": -0.98, "r²SCAN-D4": -0.84, "B2GP-PLYP-D3(BJ)": -0.99}, {"member": "e⁻ + Zn(Me-amd) → Zn + Me-amd⁻ (X = Me-amd, N,N'-dimethylacetamidinato)", "ωB97M-V": -0.56, "PBE0-D3(BJ)": -0.41, "r²SCAN-D4": -0.33, "B2GP-PLYP-D3(BJ)": -0.47, "CCSD(T)": -0.35}, {"member": "e⁻ + Zn(dmae) → Zn + dmae⁻ (X = dmae, 2-dimethylaminoethoxo)", "ωB97M-V": -0.12, "PBE0-D3(BJ)": -0.03, "r²SCAN-D4": 0.08, "B2GP-PLYP-D3(BJ)": 0.0}], "agreement": {"margin": 0.05, "all methods": {"on_each_member's_sign": {"agree": 35, "disagree": 2, "too_close_to_tell": 5}, "on_each_pair's_order": {"agree": 781, "disagree": 10, "too_close_to_tell": 70}}, "PBE0-D3(BJ) against ωB97M-V": {"on_each_member's_sign": {"agree": 37, "disagree": 1, "too_close_to_tell": 4}, "on_each_pair's_order": {"agree": 810, "disagree": 0, "too_close_to_tell": 51}, "mean_difference": 0.151, "mean_absolute_difference_as_percent_of_the_mean_size": 22.1, "mean_absolute_difference_in_changes_between_members_as_percent_of_their_mean_size": 6.3}, "r²SCAN-D4 against ωB97M-V": {"on_each_member's_sign": {"agree": 35, "disagree": 2, "too_close_to_tell": 5}, "on_each_pair's_order": {"agree": 816, "disagree": 0, "too_close_to_tell": 45}, "mean_difference": 0.235, "mean_absolute_difference_as_percent_of_the_mean_size": 34.3, "mean_absolute_difference_in_changes_between_members_as_percent_of_their_mean_size": 5.5}, "B2GP-PLYP-D3(BJ) against ωB97M-V": {"on_each_member's_sign": {"agree": 37, "disagree": 1, "too_close_to_tell": 4}, "on_each_pair's_order": {"agree": 810, "disagree": 0, "too_close_to_tell": 51}, "mean_difference": 0.0871, "mean_absolute_difference_as_percent_of_the_mean_size": 12.7, "mean_absolute_difference_in_changes_between_members_as_percent_of_their_mean_size": 5.0}, "CCSD(T) against ωB97M-V": {"on_each_member's_sign": {"agree": 33, "disagree": 1, "too_close_to_tell": 4}, "on_each_pair's_order": {"agree": 648, "disagree": 2, "too_close_to_tell": 53}, "mean_difference": 0.0982, "mean_absolute_difference_as_percent_of_the_mean_size": 14.5, "mean_absolute_difference_in_changes_between_members_as_percent_of_their_mean_size": 9.5}}}, {"quantity": "the threshold at 0 K of dissociative ionisation, in eV", "methods_and_checks": ["A threshold is the least energy that an electron has to bring for the parts at rest, with no barrier or resonance calculated, and a negative one means that the step gives out energy. Single points in PySCF, in a triple-zeta basis with diffuse functions (quadruple zeta for CCSD(T)), on ωB97X-D3(BJ) structures, with a shared spin–orbit shift and, unless the value is vertical, zero-point energy. A member may never have been made. Each ion has the lowest form that any start reached. Other isomers weren't searched for, and may lie lower. The check that follows covers only the members that are marked as within it. On 16 measured thresholds of dissociative ionisation (of halomethanes, three hydrides and three carbonyls), ωB97M-V is off by a mean of 0.25 eV (2.1%), which passes the limit of 3% that was set beforehand, as do its trends."], "members": [{"member": "e⁻ + ZnCp → Zn⁺ + Cp + 2 e⁻ (X = Cp)", "ωB97M-V": 10.08, "PBE0-D3(BJ)": 10.01, "r²SCAN-D4": 10.2, "B2GP-PLYP-D3(BJ)": 10.02, "CCSD(T)": 10.32}, {"member": "e⁻ + Zn(MeCp) → Zn⁺ + MeCp + 2 e⁻ (X = MeCp, methylcyclopentadienyl)", "ωB97M-V": 9.96, "PBE0-D3(BJ)": 9.88, "r²SCAN-D4": 10.07, "B2GP-PLYP-D3(BJ)": 9.91, "CCSD(T)": 10.24}, {"member": "e⁻ + Zn(EtCp) → Zn⁺ + EtCp + 2 e⁻ (X = EtCp, ethylcyclopentadienyl)", "ωB97M-V": 9.98, "PBE0-D3(BJ)": 9.9, "r²SCAN-D4": 10.08, "B2GP-PLYP-D3(BJ)": 9.93}, {"member": "e⁻ + Zn(allyl) → Zn⁺ + allyl + 2 e⁻ (X = allyl, allyl)", "ωB97M-V": 9.46, "PBE0-D3(BJ)": 9.4, "r²SCAN-D4": 9.53, "B2GP-PLYP-D3(BJ)": 9.38, "CCSD(T)": 9.53}, {"member": "e⁻ + ZnH → Zn⁺ + H + 2 e⁻ (X = H)", "ωB97M-V": 10.33, "PBE0-D3(BJ)": 10.21, "r²SCAN-D4": 10.52, "B2GP-PLYP-D3(BJ)": 10.1, "CCSD(T)": 10.22}, {"member": "e⁻ + ZnMe → Zn⁺ + CH3 + 2 e⁻ (X = Me)", "ωB97M-V": 10.08, "PBE0-D3(BJ)": 10.0, "r²SCAN-D4": 10.12, "B2GP-PLYP-D3(BJ)": 9.9, "CCSD(T)": 10.04}, {"member": "e⁻ + ZnEt → Zn⁺ + C2H5 + 2 e⁻ (X = Et)", "ωB97M-V": 9.85, "PBE0-D3(BJ)": 9.77, "r²SCAN-D4": 9.9, "B2GP-PLYP-D3(BJ)": 9.71, "CCSD(T)": 9.89}, {"member": "e⁻ + Zn(nPr) → Zn⁺ + nPr + 2 e⁻ (X = nPr, propyl)", "ωB97M-V": 9.89, "PBE0-D3(BJ)": 9.81, "r²SCAN-D4": 9.95, "B2GP-PLYP-D3(BJ)": 9.76, "CCSD(T)": 9.96}, {"member": "e⁻ + Zn(iPr) → Zn⁺ + iPr + 2 e⁻ (X = iPr, isopropyl)", "ωB97M-V": 9.69, "PBE0-D3(BJ)": 9.61, "r²SCAN-D4": 9.76, "B2GP-PLYP-D3(BJ)": 9.59, "CCSD(T)": 9.8}, {"member": "e⁻ + Zn(nBu) → Zn⁺ + nBu + 2 e⁻ (X = nBu, butyl)", "ωB97M-V": 9.87, "PBE0-D3(BJ)": 9.79, "r²SCAN-D4": 9.93, "B2GP-PLYP-D3(BJ)": 9.74, "CCSD(T)": 9.96}, {"member": "e⁻ + Zn(iBu) → Zn⁺ + iBu + 2 e⁻ (X = iBu, isobutyl)", "ωB97M-V": 9.94, "PBE0-D3(BJ)": 9.86, "r²SCAN-D4": 10.01, "B2GP-PLYP-D3(BJ)": 9.82, "CCSD(T)": 10.03}, {"member": "e⁻ + Zn(tBu) → Zn⁺ + tBu + 2 e⁻ (X = tBu, tert-butyl)", "ωB97M-V": 9.63, "PBE0-D3(BJ)": 9.53, "r²SCAN-D4": 9.7, "B2GP-PLYP-D3(BJ)": 9.56, "CCSD(T)": 9.81}, {"member": "e⁻ + Zn(CF3) → Zn⁺ + CF3 + 2 e⁻ (X = CF3, trifluoromethyl)", "ωB97M-V": 10.17, "PBE0-D3(BJ)": 9.98, "r²SCAN-D4": 10.18, "B2GP-PLYP-D3(BJ)": 9.94, "CCSD(T)": 10.14}, {"member": "e⁻ + ZnPh → Zn⁺ + Ph + 2 e⁻ (X = Ph)", "ωB97M-V": 10.46, "PBE0-D3(BJ)": 10.35, "r²SCAN-D4": 10.49, "B2GP-PLYP-D3(BJ)": 10.4, "CCSD(T)": 10.58}, {"member": "e⁻ + Zn(SiH3) → Zn⁺ + SiH3 + 2 e⁻ (X = SiH3, silyl)", "ωB97M-V": 10.06, "PBE0-D3(BJ)": 9.98, "r²SCAN-D4": 10.12, "B2GP-PLYP-D3(BJ)": 9.88, "CCSD(T)": 9.95}, {"member": "e⁻ + Zn(SiMe3) → Zn⁺ + SiMe3 + 2 e⁻ (X = SiMe3, trimethylsilyl)", "ωB97M-V": 10.03, "PBE0-D3(BJ)": 9.94, "r²SCAN-D4": 10.08, "B2GP-PLYP-D3(BJ)": 9.88, "CCSD(T)": 10.01}, {"member": "e⁻ + ZnF → Zn⁺ + F + 2 e⁻ (X = F)", "ωB97M-V": 12.32, "PBE0-D3(BJ)": 12.19, "r²SCAN-D4": 12.55, "B2GP-PLYP-D3(BJ)": 12.21, "CCSD(T)": 12.33}, {"member": "e⁻ + ZnCl → Zn⁺ + Cl + 2 e⁻ (X = Cl)", "ωB97M-V": 11.55, "PBE0-D3(BJ)": 11.52, "r²SCAN-D4": 11.78, "B2GP-PLYP-D3(BJ)": 11.39, "CCSD(T)": 11.49}, {"member": "e⁻ + ZnBr → Zn⁺ + Br + 2 e⁻ (X = Br)", "ωB97M-V": 10.98, "PBE0-D3(BJ)": 11.05, "r²SCAN-D4": 11.31, "B2GP-PLYP-D3(BJ)": 10.91, "CCSD(T)": 10.99}, {"member": "e⁻ + ZnI → Zn⁺ + I + 2 e⁻ (X = I)", "ωB97M-V": 10.41, "PBE0-D3(BJ)": 10.51, "r²SCAN-D4": 10.72, "B2GP-PLYP-D3(BJ)": 10.37, "CCSD(T)": 10.39}, {"member": "e⁻ + Zn(NCO) → Zn⁺ + NCO + 2 e⁻ (X = NCO, isocyanato)", "ωB97M-V": 11.31, "PBE0-D3(BJ)": 11.29, "r²SCAN-D4": 11.47, "B2GP-PLYP-D3(BJ)": 11.36, "CCSD(T)": 11.4}, {"member": "e⁻ + Zn(NH2) → Zn⁺ + NH2 + 2 e⁻ (X = NH2, amido)", "ωB97M-V": 10.44, "PBE0-D3(BJ)": 10.35, "r²SCAN-D4": 10.55, "B2GP-PLYP-D3(BJ)": 10.32, "CCSD(T)": 10.43}, {"member": "e⁻ + Zn(NHMe) → Zn⁺ + NHMe + 2 e⁻ (X = NHMe, methylamido)", "ωB97M-V": 10.04, "PBE0-D3(BJ)": 9.95, "r²SCAN-D4": 10.15, "B2GP-PLYP-D3(BJ)": 9.96, "CCSD(T)": 10.11}, {"member": "e⁻ + Zn(NHtBu) → Zn⁺ + NHtBu + 2 e⁻ (X = NHtBu, tert-butylamido)", "ωB97M-V": 10.16, "PBE0-D3(BJ)": 10.06, "r²SCAN-D4": 10.29, "B2GP-PLYP-D3(BJ)": 10.11, "CCSD(T)": 10.32}, {"member": "e⁻ + Zn(NMe2) → Zn⁺ + NMe2 + 2 e⁻ (X = NMe2, dimethylamido)", "ωB97M-V": 9.76, "PBE0-D3(BJ)": 9.66, "r²SCAN-D4": 9.86, "B2GP-PLYP-D3(BJ)": 9.72, "CCSD(T)": 9.9}, {"member": "e⁻ + Zn(NEtMe) → Zn⁺ + NEtMe + 2 e⁻ (X = NEtMe, ethylmethylamido)", "ωB97M-V": 9.77, "PBE0-D3(BJ)": 9.68, "r²SCAN-D4": 9.88, "B2GP-PLYP-D3(BJ)": 9.73, "CCSD(T)": 9.96}, {"member": "e⁻ + Zn(NEt2) → Zn⁺ + NEt2 + 2 e⁻ (X = NEt2, diethylamido)", "ωB97M-V": 9.82, "PBE0-D3(BJ)": 9.72, "r²SCAN-D4": 9.94, "B2GP-PLYP-D3(BJ)": 9.78, "CCSD(T)": 10.02}, {"member": "e⁻ + Zn(NiPr2) → Zn⁺ + NiPr2 + 2 e⁻ (X = NiPr2, diisopropylamido)", "ωB97M-V": 9.88, "PBE0-D3(BJ)": 9.77, "r²SCAN-D4": 9.98, "B2GP-PLYP-D3(BJ)": 9.84}, {"member": "e⁻ + Zn(OH) → Zn⁺ + OH + 2 e⁻ (X = OH, hydroxo)", "ωB97M-V": 11.17, "PBE0-D3(BJ)": 11.07, "r²SCAN-D4": 11.35, "B2GP-PLYP-D3(BJ)": 11.09, "CCSD(T)": 11.22}, {"member": "e⁻ + Zn(OMe) → Zn⁺ + OCH3 + 2 e⁻ (X = OMe, methoxo)", "ωB97M-V": 10.5, "PBE0-D3(BJ)": 10.38, "r²SCAN-D4": 10.64, "B2GP-PLYP-D3(BJ)": 10.48, "CCSD(T)": 10.63}, {"member": "e⁻ + Zn(OEt) → Zn⁺ + OEt + 2 e⁻ (X = OEt, ethoxo)", "note": "OEt keeps 1 imaginary mode, of up to 64i cm⁻¹, which pushing the atoms that way didn't remove.", "ωB97M-V": 10.49, "PBE0-D3(BJ)": 10.38, "r²SCAN-D4": 10.65, "B2GP-PLYP-D3(BJ)": 10.49, "CCSD(T)": 10.68}, {"member": "e⁻ + Zn(OiPr) → Zn⁺ + OiPr + 2 e⁻ (X = OiPr, isopropoxo)", "ωB97M-V": 10.63, "PBE0-D3(BJ)": 10.51, "r²SCAN-D4": 10.78, "B2GP-PLYP-D3(BJ)": 10.62, "CCSD(T)": 10.82}, {"member": "e⁻ + Zn(OtBu) → Zn⁺ + OtBu + 2 e⁻ (X = OtBu, tert-butoxo)", "ωB97M-V": 10.64, "PBE0-D3(BJ)": 10.52, "r²SCAN-D4": 10.8, "B2GP-PLYP-D3(BJ)": 10.65, "CCSD(T)": 10.87}, {"member": "e⁻ + Zn(OSiH3) → Zn⁺ + SiH3O + 2 e⁻ (X = OSiH3, siloxo)", "ωB97M-V": 11.42, "PBE0-D3(BJ)": 11.29, "r²SCAN-D4": 11.53, "B2GP-PLYP-D3(BJ)": 11.44, "CCSD(T)": 11.59}, {"member": "e⁻ + Zn(OSiMe3) → Zn⁺ + OSiMe3 + 2 e⁻ (X = OSiMe3, trimethylsiloxo)", "ωB97M-V": 11.37, "PBE0-D3(BJ)": 11.23, "r²SCAN-D4": 11.48, "B2GP-PLYP-D3(BJ)": 11.4, "CCSD(T)": 11.6}, {"member": "e⁻ + Zn(SH) → Zn⁺ + SH + 2 e⁻ (X = SH, sulfanyl)", "ωB97M-V": 10.64, "PBE0-D3(BJ)": 10.62, "r²SCAN-D4": 10.84, "B2GP-PLYP-D3(BJ)": 10.49, "CCSD(T)": 10.59}, {"member": "e⁻ + Zn(SMe) → Zn⁺ + SMe + 2 e⁻ (X = SMe, methanethiolato)", "ωB97M-V": 10.34, "PBE0-D3(BJ)": 10.31, "r²SCAN-D4": 10.53, "B2GP-PLYP-D3(BJ)": 10.22, "CCSD(T)": 10.34}, {"member": "e⁻ + Zn(O2CH) → Zn⁺ + O2CH + 2 e⁻ (X = O2CH, formato)", "ωB97M-V": 11.59, "PBE0-D3(BJ)": 11.39, "r²SCAN-D4": 11.53, "B2GP-PLYP-D3(BJ)": 11.59, "CCSD(T)": 11.75}, {"member": "e⁻ + Zn(OAc) → Zn⁺ + OAc + 2 e⁻ (X = OAc, acetato)", "ωB97M-V": 11.52, "PBE0-D3(BJ)": 11.27, "r²SCAN-D4": 11.4, "B2GP-PLYP-D3(BJ)": 11.34, "CCSD(T)": 11.62}, {"member": "e⁻ + Zn(acac) → Zn⁺ + acac + 2 e⁻ (X = acac, acetylacetonato)", "ωB97M-V": 11.06, "PBE0-D3(BJ)": 11.0, "r²SCAN-D4": 11.29, "B2GP-PLYP-D3(BJ)": 11.1}, {"member": "e⁻ + Zn(Me-amd) → Zn⁺ + Me-amd + 2 e⁻ (X = Me-amd, N,N'-dimethylacetamidinato)", "ωB97M-V": 10.55, "PBE0-D3(BJ)": 10.46, "r²SCAN-D4": 10.67, "B2GP-PLYP-D3(BJ)": 10.59, "CCSD(T)": 10.78}, {"member": "e⁻ + Zn(dmae) → Zn⁺ + dmae + 2 e⁻ (X = dmae, 2-dimethylaminoethoxo)", "ωB97M-V": 11.04, "PBE0-D3(BJ)": 10.83, "r²SCAN-D4": 11.01, "B2GP-PLYP-D3(BJ)": 11.1}], "agreement": {"margin": 0.05, "all methods": {"on_each_member's_sign": {"agree": 42, "disagree": 0}, "on_each_pair's_order": {"agree": 739, "disagree": 30, "too_close_to_tell": 92}}, "PBE0-D3(BJ) against ωB97M-V": {"on_each_member's_sign": {"agree": 42, "disagree": 0}, "on_each_pair's_order": {"agree": 793, "disagree": 4, "too_close_to_tell": 64}, "mean_difference": -0.0917, "mean_absolute_difference_as_percent_of_the_mean_size": 1.0, "mean_absolute_difference_in_changes_between_members_as_percent_of_their_mean_size": 8.4}, "r²SCAN-D4 against ωB97M-V": {"on_each_member's_sign": {"agree": 42, "disagree": 0}, "on_each_pair's_order": {"agree": 788, "disagree": 6, "too_close_to_tell": 67}, "mean_difference": 0.113, "mean_absolute_difference_as_percent_of_the_mean_size": 1.2, "mean_absolute_difference_in_changes_between_members_as_percent_of_their_mean_size": 13.0}, "B2GP-PLYP-D3(BJ) against ωB97M-V": {"on_each_member's_sign": {"agree": 42, "disagree": 0}, "on_each_pair's_order": {"agree": 781, "disagree": 4, "too_close_to_tell": 76}, "mean_difference": -0.0729, "mean_absolute_difference_as_percent_of_the_mean_size": 0.8, "mean_absolute_difference_in_changes_between_members_as_percent_of_their_mean_size": 11.8}, "CCSD(T) against ωB97M-V": {"on_each_member's_sign": {"agree": 38, "disagree": 0}, "on_each_pair's_order": {"agree": 625, "disagree": 16, "too_close_to_tell": 62}, "mean_difference": 0.0892, "mean_absolute_difference_as_percent_of_the_mean_size": 1.1, "mean_absolute_difference_in_changes_between_members_as_percent_of_their_mean_size": 16.3}}}]}